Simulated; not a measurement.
{"what": "The passage of one K atom through graphene with a divacancy whose 4 rim atoms are replaced by O.", "series": ["Metals through graphene with a divacancy whose 4 rim atoms are replaced by O (the metal changes)", "K through openings in graphene (the opening changes)"], "method": "Plane-wave PAW DFT in our DFT code, with a smooth cutoff about 540 eV, Gaussian smearing of 0.05 eV, a dipole correction and a search for lower electronic states at each minimum and top. Structures, and every value that names no other method, are from r²SCAN+rVV10 on a shifted 2×2 k-mesh, at its own lattice constant. The values of HSE06+rVV10, rev-vdW-DF2, RPBE are single points at those structures, and not their own minima or saddles. HSE06's rVV10 has our DFT code's own fitted damping. RPBE has no dispersion. Each value under energies includes the change that r²SCAN+rVV10 gave on a shifted 4×4 k-mesh. The periodic cell is neutral, with one guest, and the sheet free-standing, with no substrate, metal film or field. Energies are static, with no zero-point or thermal terms, and with collinear spin and no spin–orbit coupling.", "search": "The learned potential PET-MAD-S 1.6 proposed the structures: it dropped the atom on up to ten spots of each face (or of one, where they're alike) and put it at 16 random places in the sheet, all within 2.5 Å of the defect's middle, and relaxed 15 ways through, of which 1 had its minima relaxed in DFT. The minima and tops given here were then relaxed in r²SCAN+rVV10, with every atom free and the cell fixed, the tops by a climbing elastic band. The atom was also dropped into the widest channel in r²SCAN+rVV10 itself. The path is the lowest over all those hops, which may be joined through copies by symmetry. Hops that looked far lower than the highest weren't climbed. No path was tried on which the atom stays behind in place of one of the sheet's, so a lower route may exist.", "lab_check": "The barriers are unchecked, as we found no measured one for a metal's passage through a known opening. Against related measurements, mostly on supported sheets or bulk crystals, r²SCAN+rVV10 missed two of our marks. Taking a top under the free atom's energy plus 0.3 eV as passable, it gave 4 of 5 reported outcomes (3 of them inferred with DFT's help), but not the only one that was blocked, Au at bilayer silica. For K on graphene it gave a binding 46% (0.46 eV) stronger, and a height just over 7% lower, than those on graphite, against marks of 25% and 7%. It met our marks on 6 bond lengths in graphene's holes (1.2% off on average; 4 are EXAFS fits of N-doped carbon powders) and on adatoms' sites and magnetism (5 of 6 right, but not Co's site).", "known_errors": "The search can miss a lower path or minimum. A second one, with other random starts and twice the effort, moved 5 of 58 random cases' barriers by over 0.1 eV: one down by 0.4 eV (53%), and four up by 8 to 14%. Another learned potential led DFT to a barrier over 0.1 eV lower in 2 of 27 (by 4 to 5%), and to such a deeper minimum in 1 of 28 (by 7% of its binding). Cells about twice as large moved 10 barriers by 0.05 eV on average (1.5% of their mean, but 45% of the smallest), and their binding energies by up to 7%, though the cases that depend most on the k-mesh weren't among them. In 4 cases VASP, on the same structures, differed by up to 0.02 eV in the barrier (at most 8%) and up to 0.13 eV in the binding energy (29% of that one).", "definitions": "A minimum counts if the guest has pulled none of the sheet's atoms from its place and lies within 3.3 Å of the defect's axis, or else only where no other was found. A landing is the lowest such one that an atom dropped from that side relaxed into, which can lie within the sheet, or at which the proposed paths stopped at over 0.5 Å from the middle on that side, if the way from there has the same top. A barrier is the path's top over that landing, so it leaves out the energy to get away again afterwards. The binding energy is the free atom's and the empty sheet's, less that of the deepest minimum that counts, which needn't lie on the path. A height is over the sheet's middle plane, as that lies about the atom. The solid metal is bcc K.", "empty_sheet": {"cell": "C66O4", "unstrained_lattice_constant_A": 2.455, "faces_are_alike": true, "widest_straight_channel_radius_to_the_nuclei_A": 1.9, "buckling_A": 0.01, "cell_moment_muB": {"r²SCAN+rVV10": 0.0, "HSE06+rVV10": 0.0, "rev-vdW-DF2": 0.0, "RPBE": 0.0}, "work_function_of_the_upper_face_eV": 3.96, "about": "This is the lowest form that was found from starts near the plain cut. One whose atoms have hopped to other sites could be lower.", "largest_move_as_the_opening_relaxed_A": 0.1}, "free_atom_moment_muB": {"r²SCAN+rVV10": 1.0, "HSE06+rVV10": 1.0, "rev-vdW-DF2": 1.0, "RPBE": 1.0}, "energies": {"barrier_from_above_eV": {"r²SCAN+rVV10": 3.5, "HSE06+rVV10": 3.52, "rev-vdW-DF2": 3.3, "RPBE": 3.43}, "binding_energy_eV": {"r²SCAN+rVV10": 2.01, "HSE06+rVV10": 1.9, "rev-vdW-DF2": 1.75, "RPBE": 1.22}, "top_over_the_free_atom_eV": {"r²SCAN+rVV10": 1.49, "HSE06+rVV10": 1.62, "rev-vdW-DF2": 1.55, "RPBE": 2.21}, "deepest_minimum_over_the_solid_metal_eV": {"r²SCAN+rVV10": -1.09}, "top_over_the_solid_metal_eV": {"r²SCAN+rVV10": 2.41}, "deepest_minimum_over_an_adatom_on_the_perfect_sheet_eV": {"r²SCAN+rVV10": -0.55, "HSE06+rVV10": -0.56, "rev-vdW-DF2": -0.5, "RPBE": -0.34}, "top_over_an_adatom_on_the_perfect_sheet_eV": {"r²SCAN+rVV10": 2.95, "HSE06+rVV10": 2.96, "rev-vdW-DF2": 2.8, "RPBE": 3.09}}, "agreement": {"barrier_from_above": "The 4 functionals span 0.22 eV (6% of r²SCAN+rVV10's value), and agree on the sign.", "binding_energy": "The 4 functionals span 0.79 eV (39% of r²SCAN+rVV10's value), and agree on the sign.", "top_over_the_free_atom": "The 4 functionals span 0.72 eV (48% of r²SCAN+rVV10's value), and agree on the sign."}, "rates": {"about": "log₁₀ of the passages a second of an atom at the upper landing, by Arrhenius's law with an assumed, and not calculated, attempt frequency of 10¹³ per second. It leaves out getting away on the far side, and the atom's leaving by easier ways.", "at_100_C": {"r²SCAN+rVV10": -34.3, "HSE06+rVV10": -34.5, "rev-vdW-DF2": -31.6, "RPBE": -33.3, "spread_in_decades": 3.0}, "at_400_C": {"r²SCAN+rVV10": -13.2, "HSE06+rVV10": -13.4, "rev-vdW-DF2": -11.7, "RPBE": -12.7, "spread_in_decades": 1.6}}, "landing_from_above": {"height_A": 1.86, "nearest_neighbours_A": {"O": [2.63, 2.63, 2.64, 2.64]}, "guest_hirshfeld_moment_muB": 0.0, "guest_bader_charge_e": 0.92, "largest_move_of_a_sheet_atom_A": 0.07, "cell_moment_muB": {"r²SCAN+rVV10": 0.0, "HSE06+rVV10": 0.0, "rev-vdW-DF2": 0.0, "RPBE": 0.0}, "about_the_moments": "On the finer k-mesh r²SCAN+rVV10 gives the cell 0.45 μB, so these moments, and the splitting of any levels, come partly from the coarser one.", "work_function_of_the_upper_face_eV": 2.75}, "top_of_the_path": {"height_A": -0.0, "nearest_neighbours_A": {"O": [2.27, 2.27, 2.27, 2.27], "C": [2.69, 2.69, 2.69, 2.69]}, "guest_hirshfeld_moment_muB": 0.0, "guest_bader_charge_e": 0.85, "largest_move_of_a_sheet_atom_A": 0.91, "cell_moment_muB": {"r²SCAN+rVV10": 0.0, "HSE06+rVV10": 0.0, "rev-vdW-DF2": 0.0, "RPBE": 0.0}, "work_function_of_the_upper_face_eV": 3.75, "energy_of_bending_the_sheet_alone_eV": 2.4}, "path": {"about": "From above to below, in r²SCAN+rVV10, without the finer mesh. Energies count from the landing from above, and the images' include the smearing's entropy.", "steps": [{"minimum_eV": 0.0, "height_A": 1.86, "nearest_neighbours_A": {"O": [2.63, 2.63, 2.64, 2.64]}}, {"hop": "climbed", "top_eV": 3.46, "images_height_A": [1.86, 1.81, 1.32, -0.0, -0.96, -1.7, -1.84, -1.86], "images_eV": [0.0, 0.17, 1.09, 3.46, 1.97, 0.38, 0.05, 0.0], "images_cell_moment_muB": [0, 0, 0, 0, 0, 0, 0, 0]}, {"minimum_eV": 0.0, "height_A": -1.86, "nearest_neighbours_A": {"O": [2.63, 2.63, 2.64, 2.64]}}], "crosses_this_far_from_the_axis_A": 0.0}, "structures": {"about": "Cartesian positions in Å, from r²SCAN+rVV10, of the guest and of 24 of the sheet's atoms about its way.", "cell": [[14.728, 0.0, 0.0], [-7.364, 12.755, 0.0], [0.0, 0.0, 14.0]], "empty": ["C -1.78 2.49 0.00", "O -0.58 1.81 0.00", "C -1.82 3.88 0.00", "C 1.82 -3.88 0.00", "O 0.58 -1.81 0.00", "C 1.78 -2.49 0.00", "O 1.86 0.41 0.00", "C 3.04 -0.30 0.00", "C 0.63 2.48 0.00", "C 1.84 1.78 0.00", "C 0.63 3.90 0.00", "C 2.98 -1.72 0.00", "C 4.27 0.37 0.00", "C 3.06 2.49 0.00", "C 4.30 1.79 0.00", "C -4.27 -0.37 0.00", "C -3.06 -2.49 0.00", "C -3.04 0.30 0.00", "O -1.86 -0.41 0.00", "C -2.98 1.72 0.00", "C -0.63 -3.90 0.00", "C 0.59 -4.62 0.00", "C -1.84 -1.78 0.00", "C -0.63 -2.48 0.00"], "landing_from_above": ["K -0.01 -0.01 1.88", "C -1.79 2.50 0.02", "O -0.56 1.81 0.06", "C -1.82 3.89 0.01", "C 1.82 -3.89 0.00", "O 0.56 -1.81 0.04", "C 1.79 -2.50 0.02", "O 1.85 0.42 0.07", "C 3.06 -0.30 0.04", "C 0.64 2.50 0.02", "C 1.85 1.80 0.02", "C 0.63 3.92 0.00", "C 2.98 -1.72 0.03", "C 4.28 0.37 0.02", "C 3.08 2.50 0.01", "C 4.31 1.79 0.01", "C -4.28 -0.37 0.00", "C -3.08 -2.50 -0.02", "C -3.06 0.30 0.01", "O -1.85 -0.42 0.04", "C -2.98 1.72 0.01", "C -0.63 -3.92 -0.02", "C 0.60 -4.63 -0.02", "C -1.85 -1.80 0.00", "C -0.64 -2.50 -0.01"], "top_of_the_path": ["K 0.00 0.00 0.00", "C -1.81 2.52 0.30", "O -0.62 2.00 0.89", "C -1.83 3.91 0.23", "C 1.83 -3.91 -0.23", "O 0.62 -2.00 -0.89", "C 1.80 -2.52 -0.30", "O 2.04 0.46 0.89", "C 3.09 -0.30 0.30", "C 0.65 2.54 0.59", "C 1.88 1.83 0.59", "C 0.64 3.94 0.38", "C 2.95 -1.70 0.00", "C 4.30 0.37 0.23", "C 3.09 2.52 0.38", "C 4.32 1.80 0.31", "C -4.30 -0.37 -0.23", "C -3.09 -2.52 -0.38", "C -3.09 0.30 -0.30", "O -2.04 -0.46 -0.89", "C -2.95 1.70 0.00", "C -0.64 -3.94 -0.38", "C 0.60 -4.64 -0.31", "C -1.88 -1.83 -0.59", "C -0.65 -2.54 -0.59"]}, "run_times": ["relaxation with r²SCAN+rVV10 in our DFT code (2 atoms): 4 s on 8 vCPUs (AMD EPYC).", "starting structures, relaxed by the learned potential PET-MAD-S 1.6 (70 atoms): 58 s on 4 vCPUs (AMD EPYC).", "r²SCAN+rVV10 relaxations in our DFT code, with searches for lower electronic states, 7 runs (70 to 71 atoms): 95 to 171 s each on 16 vCPUs (AMD EPYC).", "a search for resting places and paths, by the learned potential PET-MAD-S 1.6 (71 atoms): 382 s on 8 vCPUs (Intel Xeon).", "r²SCAN+rVV10 climbing elastic band in our DFT code, with a search for lower electronic states at its top (71 atoms): 259 s on 16 vCPUs (AMD EPYC).", "single points in our DFT code, with searches for lower electronic states, by r²SCAN+rVV10, rev-vdW-DF2, RPBE, 4 runs (1 to 71 atoms): 37 to 469 s each on 16 vCPUs (AMD EPYC).", "HSE06+rVV10 single point in our DFT code, started from r²SCAN+rVV10's, with searches for lower electronic states, 4 runs (1 to 71 atoms): 16 to 37 s each on one H200.", "single points in our DFT code, with searches for lower electronic states, by r²SCAN+rVV10 (70 atoms): 86 s on 16 vCPUs (AMD EPYC).", "r²SCAN+rVV10 relaxation of the solid metal in our DFT code (1 atoms): 11 s on 8 vCPUs (AMD EPYC)."]}